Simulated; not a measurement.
{"formula": "Ca3Ir", "space_group": "Cmcm", "property": "optical response and colour of a metal", "method": {"name": "r²SCAN+rVV10", "program": "dft", "known_error": "In our tests on 21 metals, its reflectance near 633 nm missed the measured one by 4 percentage points in the median, but by 19 to 28 in copper, TiN and AuAl₂, and in an earlier test by 38 in VN."}, "notes": ["The spectrum is that of independent particles, without local fields or spin–orbit coupling. The free electrons' damping isn't calculated, but taken as 0.1 eV. The transitions between bands are smeared by 0.1 eV, and their lifetimes, which would smooth peaks and dips, are left out.", "A reflectance is a flat surface's at normal incidence, and the colour is that of its mirror reflection in daylight. They and ε are means over polarisations. The film is free-standing and has that mean ε, and the sunlight is AM1.5G. The sphere is far smaller than the wavelength, and a value for a range is a mean over photon energy.", "Local fields would change ε most for light polarised perpendicular to its layers.", "The lowest plasmon is taken as the first energy at which ε₁ rises through zero with an ε₂ under 2, or under 5 if that zero is sharp. The strongest peak of energy loss can lie far higher. Over 8 eV ε₁ often grazes zero, so the plasmon can be many eV wide, and another zero could have counted. Its energy hasn't been tested against measurement."], "caution": "The crystal's structure or ground state is in some doubt; see the notes after the results.", "values": {"unscreened_plasma_energy_of_free_electrons_eV": 3.13, "least_unscreened_plasma_energy_over_polarisations_eV": 2.87, "polarisation_of_plasmon_and_onset": "along b", "lowest_plasmon_eV": 9.85, "interband_onset_eV": null, "reflectance_percent": {"450 nm": 46, "550 nm": 51, "633 nm": 52, "650 nm": 52}, "permittivity_at_633_nm": {"ε1": -1.2, "ε2": 14}, "interband_ε2": {"0.5 eV": 26, "0.75 eV": 25, "1 eV": 25, "1.25 eV": 25, "1.5 eV": 16, "2 eV": 14, "3 eV": 7.7, "5 eV": 3.2}, "plasmonic_quality_−ε1/ε2_at_633_nm": 0.08, "colour_CIELAB": {"L*": 76, "a*": -1, "b*": 5, "C*": 5}, "sunlight_absorbed_by_an_opaque_piece_percent": 46, "daylight_through_a_10_nm_film_percent": 35, "width_of_hyperbolic_range_eV": 0.0, "absorption_of_a_small_sphere_in_water_um2_per_um3": {"400 to 700 nm": 26, "700 to 1350 nm": 7.1}, "mean_interband_ε2_from_800_to_2500_nm": 24}, "structure": {"cell": {"a": 4.126, "b": 12.138, "c": 9.196}, "sites": [["Ca", "4c", 0, 0.0793, 0.25], ["Ca", "8f", 0, 0.3474, 0.0673], ["Ir", "4c", 0, 0.7455, 0.25]], "relaxed_in": "r²SCAN+rVV10", "starting_structure": "a calculated one from the Alexandria database"}, "ground_state": {"method": "r²SCAN+rVV10", "program": "dft", "energy_above_hull_meV_per_atom": 19, "magnetic_order": "none"}, "notes_on_the_results": {"notes": ["The free electrons' plasma energy is 3.13 eV (3.0 along a, 3.5 along b and 2.9 along c). The plasmon is given for light polarised along b, where the crystal conducts best. That polarisation's ε₁ first rises through zero at 0.90 eV, but with an ε₂ of 27 that is too damped to count as a plasmon. The lowest zero that is sharp, or has little loss, is the plasmon at 9.85 eV.", "For light polarised along b, the ε₂ of the transitions between bands is already over 1 at 0.3 eV, the lowest energy that is looked at, so no onset is given. A clear window, in which it stays under 1 just above the plasmon, is looked for only where the plasmon lies under 5 eV.", "At 633 nm, by axis, ε is 0.70 + 14i along a, −5.6 + 9.1i along b and 1.4 + 19i along c. Depending on the polarisation, it reflects 46% along a, 57% along b and 52% along c, a contrast of 11 points.", "The absorption of a small sphere of it in water has no strong, clear peak between 0.5 and 5 eV, but rises to 130 μm² per μm³ by 5 eV. The sphere's plasmon needs ε₁ near −3.5 and a small ε₂.", "From 1.56 eV to 2.34 eV, ε₁ is negative for one polarisation and positive for another, and that is the widest of several such stretches. But to count as hyperbolic it has to be larger in size than ε₂ in both, and no such range is 0.05 eV wide. Within that stretch it comes nearest at 1.76 eV, where ε is 1.8 + 14i along a, −8.0 + 9.7i along b and 4.8 + 15i along c.", "The remaining notes are on the crystal's structure and ground state.", "The crystal lies 19 meV per atom above another structure of this formula, one from Alexandria in space group Pnma."]}, "run_times": {"this_property": ["r²SCAN+rVV10 single point with independent-particle optics (8 atoms, 288 k-points, 144-point k-mesh for the optics, 151 bands, k·p interpolation between the k-points): 90 s on 4 vCPUs (AMD EPYC)."]}}